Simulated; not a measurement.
{"formula": "C4H2N5O6Rb", "space_group": "Pc", "property": "orbital make-up of the electronic states", "method": {"name": "r²SCAN+rVV10, with Löwdin's projections of the states", "program": "our DFT code", "known_error": "In our tests on 61 crystals, our DFT code and VASP agreed within 0.05 eV on a centre and 1 point on a share nine times in ten, but another choice of orbitals often changes a share by 10 to 60% of itself, and typically moves a centre by 0.1 eV, or by 0.3 for an early metal's d and 0.7 for a metal's p."}, "notes": ["Our DFT code projects the states on free atoms' orbitals, made orthogonal by Löwdin's method, and our own script averages over energy, so counts and shares are approximate.", "A shell's centre is the mean energy of the middle 80% of its filled states, over all its element's atoms, and its marks are the means around their 10% and 90% points. Its count includes its share of the bonds, so a formally empty shell has one too.", "Energies are from the valence-band top, and states are counted down to −12 eV, or −17 for Rb 4p. A shell may have gaps between its marks, so its centre is a mean and needn't be a level. Weight in a distant band can pull a mark far out, and the centre too.", "The shares of the highest filled and the lowest empty state are means over any states that are degenerate with them. Those within 0.3 eV can differ, since a flatter band nearby can outweigh that state.", "The rest of the states lies in shells that aren't named, such as most elements' outer s, or in no orbital, as between the atoms. Most metals' empty p shells aren't projected on, so their neighbours' counts and shares take in part of that weight.", "These states are calculated without spin–orbit coupling, which would split Rb 4p.", "The remaining notes are on the crystal's structure and ground state.", "The gap in r²SCAN+rVV10 is typically 20 to 30% too narrow, by our tests."], "caution": "Some of these results are doubtful; see the notes after them.", "values": {"filled_shells": {"Rb 4p": {"electrons_per_atom": 6.0, "centre_eV": -8.09, "lower_mark_eV": -8.6, "upper_mark_eV": -7.0}, "C 2p": {"electrons_per_atom": 2.1, "centre_eV": -4.85, "lower_mark_eV": -9.4, "upper_mark_eV": -0.4}, "O 2p": {"electrons_per_atom": 4.5, "centre_eV": -3.17, "lower_mark_eV": -7.9, "upper_mark_eV": -0.6}, "N 2p": {"electrons_per_atom": 2.7, "centre_eV": -5.07, "lower_mark_eV": -9.4, "upper_mark_eV": -1.0}, "H 1s": {"electrons_per_atom": 0.5, "centre_eV": -6.99, "lower_mark_eV": -10.1, "upper_mark_eV": -3.8}}, "shares_within_0.3_eV_of_the_valence_band_top_percent": {"O 2p": 65, "C 2p": 25, "N 2p": 8, "the rest": 2}, "shares_within_0.3_eV_of_the_conduction_band_bottom_percent": {"O 2p": 57, "N 2p": 39, "C 2p": 1, "the rest": 3}, "shares_of_the_highest_filled_state_percent": {"O 2p": 49, "C 2p": 42, "N 2p": 7, "the rest": 3}, "shares_of_the_lowest_empty_state_percent": {"O 2p": 56, "N 2p": 39, "C 2p": 2, "the rest": 3}}, "structure": {"cell": {"a": 7.883, "b": 5.096, "c": 12.103, "beta": 119.73}, "sites": [["Rb", "2a", -0.0052, 0.2073, 0.001], ["C", "2a", 0.0474, 0.2539, 0.7171], ["C", "2a", 0.2156, 0.4119, 0.8086], ["C", "2a", 0.4372, 0.3053, 0.384], ["C", "2a", 0.5558, 0.4116, 0.6111], ["O", "2a", 0.0074, 0.0602, 0.7727], ["O", "2a", 0.3358, 0.1239, 0.6045], ["O", "2a", 0.6038, 0.1724, 0.7852], ["O", "2a", 0.7126, 0.2214, 0.1098], ["O", "2a", 0.8026, 0.4062, 0.2933], ["O", "2a", 0.9561, 0.3005, 0.6032], ["N", "2a", 0.2943, 0.375, 0.9324], ["N", "2a", 0.2977, 0.3926, 0.2742], ["N", "2a", 0.4374, 0.4428, 0.4804], ["N", "2a", 0.497, 0.2272, 0.6716], ["N", "2a", 0.6958, 0.4028, 0.1764], ["H", "2a", 0.5379, 0.1476, 0.3992], ["H", "2a", 0.8891, 0.0419, 0.2088]], "relaxed_in": "r²SCAN+rVV10", "starting_structure": "a measured one from the Crystallography Open Database"}, "ground_state": {"method": "r²SCAN+rVV10", "program": "our DFT code", "energy_above_hull_meV_per_atom": 517, "magnetic_order": "none"}, "notes_on_the_results": {"notes": ["What a shell has below the lowest energy that is counted, as in the 2s bands of N, O and F, is left out, so its count can be short. That limit may run through a band here, so the marks and centres of H 1s may depend on it.", "The highest energy at which Rb 4p holds most of the states is −7.49 eV, and the next band begins 0.20 eV above that."]}, "run_times": {"this_property": ["Our DFT code, r²SCAN+rVV10 single point with density of states (36 atoms, 60 k-points, 462-point k-mesh for the density of states): 1.9 min on 16 vCPUs (AMD EPYC)."]}}